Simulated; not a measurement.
{"formula": "Y2NiMnO6", "space_group": "P2_1/c", "property": "electric field gradients and quadrupole couplings", "method": {"name": "r²SCAN+U (U = 2.4 eV on Ni and 1.7 eV on Mn)", "program": "our DFT code", "known_error": "In our tests on 74 crystals, none a known magnet or with a U, 83 quadrupole couplings lay typically 10% from the measured ones, but small ones can be far off, and in four salts with nearly degenerate d orbitals Fe's Mössbauer splittings were mostly 1.6 to 3 times too large."}, "notes": ["The gradients are for atoms at rest. Vzz is the tensor's principal value of largest size. A coupling is the size of eQVzz/h, for the isotope's tabulated quadrupole moment Q (Stone, IAEA, INDC(NDS)-0833, 2021). A site's number counts its element's sites in the structure's order.", "The gradient at Ni is less sure than the known error says. In our repeats of gradients over 0.3 × 10²¹ V/m² that passed our other checks, our DFT code's and VASP's sizes differed by over a quarter at 17 of 48 sites of Ni and 12 of 44 of Ir, against 4% of all others.", "The gradients are those of the magnetic state, whose order, uneven filling of the orbitals or slight distortion can give a site a gradient or an asymmetry that the structure's symmetry forbids. Where it makes a site's atoms differ, the largest is given. An NQR line leaves out the hyperfine field of that order, which would split it.", "The remaining notes are on the crystal's structure and ground state.", "In our tests on oxides, the gap in r²SCAN with a U missed measured ones by 0.5 eV on average, and was about as often too wide as too narrow.", "r²SCAN+U can choose the wrong magnetic order, or give one to a crystal that really has none."], "values": {"sites": {"Y": {"Vzz_1e21_V_per_m2": -7.15, "asymmetry": 0.28}, "Ni": {"Vzz_1e21_V_per_m2": -1.6, "asymmetry": 0.54, "isotope": "61Ni", "quadrupole_coupling_size_MHz": 6.27, "highest_NQR_line_MHz": 3.28}, "Mn": {"Vzz_1e21_V_per_m2": 1.21, "asymmetry": 0.5, "Vzz_axis": "towards a neighbouring O", "isotope": "55Mn", "quadrupole_coupling_size_MHz": 9.68, "highest_NQR_line_MHz": 2.78}, "O1": {"Vzz_1e21_V_per_m2": 7.33, "asymmetry": 0.23, "isotope": "17O", "quadrupole_coupling_size_MHz": 4.54, "highest_NQR_line_MHz": 1.35}, "O2": {"Vzz_1e21_V_per_m2": 7.73, "asymmetry": 0.25, "isotope": "17O", "quadrupole_coupling_size_MHz": 4.79, "highest_NQR_line_MHz": 1.42}, "O3": {"Vzz_1e21_V_per_m2": 7.43, "asymmetry": 0.2, "isotope": "17O", "quadrupole_coupling_size_MHz": 4.6, "highest_NQR_line_MHz": 1.37}}}, "structure": {"cell": {"a": 5.225, "b": 5.542, "c": 9.105, "beta": 124.6}, "sites": [["Y", "4e", 0.2303, 0.0707, 0.7489], ["Ni", "2a", 0, 0, 0], ["Mn", "2d", 0.5, 0, 0.5], ["O", "4e", 0.1515, 0.1874, 0.4488], ["O", "4e", 0.2614, 0.7084, 0.444], ["O", "4e", 0.3637, 0.0351, 0.2582]], "relaxed_in": "r²SCAN+U (U = 2.4 eV on Ni and 1.7 eV on Mn)", "starting_structure": "a calculated one from the Materials Project"}, "ground_state": {"method": "r²SCAN+U", "program": "our DFT code", "energy_above_hull_meV_per_atom": 0, "magnetic_order": "ferromagnetic"}, "notes_on_the_results": {"notes": ["By Löwdin's projections, Mn's d orbitals hold 4.99 electrons, and dxy + dx²−y² − (dxz + dyz)/2 − dz² is +0.01, with z along the axis of Vzz. These counts move charge from anions to cations, so they compare only between sites with like neighbours, and to about 0.03 electron. A positive imbalance makes Vzz more positive, but uneven p orbitals, which aren't counted, often outweigh it."]}, "run_times": {"this_property": ["Our DFT code, r²SCAN+U single point with electric field gradients (20 atoms, 200 k-points, spin-polarised): 37 s on 16 vCPUs (Intel Xeon).", "Our DFT code, r²SCAN+U single point (20 atoms, 200 k-points, spin-polarised): 41 s on 16 vCPUs (AMD EPYC).", "Together these used 21 vCPU-minutes."]}}